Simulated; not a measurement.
{"formula": "Ca2Pd3CuGe4", "space_group": "P-4m2", "property": "optical response and colour of a metal", "method": {"name": "r²SCAN", "program": "dft", "known_error": "In our tests on 21 metals, its reflectance near 633 nm missed the measured one by 4 percentage points in the median, but by 19 to 28 in copper, TiN and AuAl₂, and in an earlier test by 38 in VN."}, "notes": ["The spectrum is that of independent particles, without local fields or spin–orbit coupling. The free electrons' damping isn't calculated, but taken as 0.1 eV. The transitions between bands are smeared by 0.1 eV, and their lifetimes, which would smooth peaks and dips, are left out.", "A reflectance is a flat surface's at normal incidence, and the colour is that of its mirror reflection in daylight. They and ε are means over polarisations. The film is free-standing and has that mean ε, and the sunlight is AM1.5G. The sphere is far smaller than the wavelength, and a value for a range is a mean over photon energy.", "The lowest plasmon is taken as the first energy at which ε₁ rises through zero with an ε₂ under 2, or under 5 if that zero is sharp. The strongest peak of energy loss can lie far higher. Over 8 eV ε₁ often grazes zero, so the plasmon can be many eV wide, and another zero could have counted. Its energy hasn't been tested against measurement."], "structure": {"cell": {"a": 4.25, "c": 10.242}, "sites": [["Ca", "2g", 0, 0.5, 0.2471], ["Pd", "1a", 0, 0, 0], ["Pd", "2g", 0, 0.5, 0.6329], ["Cu", "1b", 0.5, 0.5, 0], ["Ge", "1c", 0.5, 0.5, 0.5], ["Ge", "1d", 0, 0, 0.5], ["Ge", "2g", 0, 0.5, 0.8745]], "relaxed_in": "r²SCAN", "starting_structure": "a calculated one from the Alexandria database"}, "values": {"unscreened_plasma_energy_of_free_electrons_eV": 5.3, "least_unscreened_plasma_energy_over_polarisations_eV": 3.73, "polarisation_of_plasmon_and_onset": "across c", "lowest_plasmon_eV": 13.39, "interband_onset_eV": null, "reflectance_percent": {"450 nm": 47, "550 nm": 66, "633 nm": 73, "650 nm": 73}, "permittivity_at_633_nm": {"ε1": -12, "ε2": 9.7}, "interband_ε2": {"0.5 eV": 73, "0.75 eV": 46, "1 eV": 29, "1.25 eV": 23, "1.5 eV": 19, "2 eV": 8.8, "3 eV": 4.1, "5 eV": 6.8}, "plasmonic_quality_−ε1/ε2_at_633_nm": 1.2, "colour_CIELAB": {"L*": 85, "a*": -2, "b*": 18, "C*": 18}, "sunlight_absorbed_by_an_opaque_piece_percent": 30, "daylight_through_a_10_nm_film_percent": 44, "width_of_hyperbolic_range_eV": 0.0, "absorption_of_a_small_sphere_in_water_um2_per_um3": {"400 to 700 nm": 37, "700 to 1350 nm": 4.0}, "mean_interband_ε2_from_800_to_2500_nm": 35}, "ground_state": {"method": "r²SCAN", "program": "dft", "energy_above_hull_meV_per_atom": 49, "magnetic_order": "none"}, "notes_on_the_results": {"notes": ["The free electrons' plasma energy is 5.30 eV (5.9 across c and 3.7 along c). The plasmon is given for light polarised across c, where the crystal conducts best. That polarisation's ε₁ first rises through zero at 2.93 eV, but with an ε₂ of 4.5 that is too damped to count as a plasmon. With such a loss a zero counts only if its width is under a fifth of its energy, and this one's width is 0.90 eV. The lowest zero that is sharp, or has little loss, is the plasmon at 13.39 eV. By axis, the lowest plasmons are: none under 8 eV (a zero at 2.93 eV is too damped) across c and 3.12 eV along c.", "Up to 8 eV, the mean ε₂ of the transitions between bands has a local peak of 7.6 at 4.3 eV. For light polarised across c, the ε₂ of the transitions between bands is already over 1 at 0.3 eV, the lowest energy that is looked at, so no onset is given. A clear window, in which it stays under 1 just above the plasmon, is looked for only where the plasmon lies under 5 eV.", "At 633 nm, depending on the polarisation, it reflects 74% across c and 70% along c, a contrast of 4 points.", "Between 0.5 and 5 eV, a small sphere of it in water absorbs with its most prominent peak at 2.76 eV, where its cross-section for each volume is 65 μm² per μm³ and ε is −4.0 + 3.8i for the polarisation that absorbs most. The sphere's plasmon needs ε₁ near −3.5 and a small ε₂.", "From 4.54 eV to 5.35 eV, ε₁ is negative for one polarisation and positive for another, and that is the widest of several such stretches. But to count as hyperbolic it has to be larger in size than ε₂ in both, and no such range is 0.05 eV wide. Within that stretch it comes nearest at 5.08 eV, where ε is 1.3 + 6.8i across c and −0.79 + 7.0i along c."]}, "run_times": {"this_property": ["r²SCAN single point with independent-particle optics (10 atoms, 294 k-points, 147-point k-mesh for the optics, 158 bands, k·p interpolation between the k-points): 76 s on 4 vCPUs (AMD EPYC)."]}}